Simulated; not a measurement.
{"reaction": "[BH2(NH2)]2 → 2 BH2(NH2)", "what": "Splitting the dimer of aminoborane, in the gas", "ligands": {"NH2": "amido"}, "about": "Each species is calculated as one uncharged molecule in vacuum, in its lowest form found, whatever its form in a real solid, liquid or vapour. Molecules are chosen to fill series, and some have never been made.", "series": ["Splitting the dimer of MH2(NH2), in the gas", "Splitting the dimer of B(NH2)Z2, in the gas", "Splitting the dimer of BH2Z, in the gas"], "method": {"program": "The DFT code, in Gaussian basis sets, with all electrons and scalar relativity (X2C).", "structures": "Shapes, conformers and spins were searched with the learned potential OrbMol-v2. The lowest few of each spin were then relaxed in PBE0-D3(BJ), which also gave the harmonic vibrations. That used x2c-TZVPPall on C and H, and the energies' basis on other atoms.", "energies": "Single points on those structures, each with a search for lower electronic states, in x2c-TZVPPall (quadruple zeta from K on) with added diffuse functions, and with no counterpoise correction. Open shells are unrestricted, and so is a singlet where that lowers it. Each species has the spin that is lowest in ωB97M-V, which is the main method. ωB97M(2) is a double hybrid.", "CCSD(T)": "On restricted Hartree–Fock orbitals, in x2c-TZVPPall, plus MP2's change on going to x2c-QZVPPall with added diffuse functions. Hf to Hg instead have cc-pwCVTZ-PP and cc-pwCVQZ-PP, with core potentials. The valence is correlated, with any shells just under it, and the rest is frozen. It isn't extrapolated to a complete basis.", "thermal_terms": "An ideal gas at 1 bar, of rigid rotors with PBE0-D3(BJ)'s unscaled harmonic vibrations. The entropy of modes under about 100 cm⁻¹ is damped by Grimme's formula. Only one conformer counts, so entropies and free energies of floppy molecules are rough. All the methods share these terms, and the spin–orbit shift.", "charges_and_bond_orders": "Intrinsic charges and spin populations come from the DFT code's own form of intrinsic atomic orbitals, and bond orders are Wiberg–Mayer indices in similar orbitals.", "spin_orbit_coupling": "Only degenerate radicals' first-order lowering is counted, from their PBE0 orbitals, or for a free atom from the DFT code's built-in PBE atom."}, "check_against_measurements": "This reaction counts as unchecked, as the check had too few cases like it. On 20 measured enthalpies of splitting dimers (halides of Li, Na, K, Al, Ga, In, Sn and Fe, and Al2Me6), ωB97M-V is off by a mean of 5 kJ/mol (3.1%), and passes the marks that were set beforehand.", "check_of_the_search": "Of 139 random reactions that were searched again, with 2.5 times the effort and other random starts, 0 of 263 species and 2 of 32 saddles came out over 4 kJ/mol lower. The largest fall in a barrier was 41 kJ/mol (13%). The reaction enthalpies moved by a mean of 0.1 kJ/mol (0.04%). That leaves out 1 whose repeat hadn't ended.", "products_less_reactants": {"enthalpy_at_298_K_kJ_per_mol": {"ωB97M-V": 65.0, "PBE0-D3(BJ)": 81.9, "r²SCAN-D4": 68.8, "ωB97M(2)": 66.4, "CCSD(T)": 66.3}, "agreement": "The 5 values agree on its sign. They span 17 kJ/mol, or 26% of ωB97M-V's.", "its_parts_kJ_per_mol": {"ωB97M-V electronic energy": 78.8, "spin–orbit shift": 0.0, "PBE0-D3(BJ) zero-point energy": -20.7, "heating to 298 K": 6.9}, "PBE0-D3(BJ)_entropy_at_298_K_J_per_mol_K": 182, "ωB97M-V_Gibbs_energy_at_1_bar_kJ_per_mol": {"298 K": 11, "500 K": -27, "700 K": -65}, "D3(BJ)_dispersion's_part_of_PBE0's_value_kJ_per_mol": 9.0}, "ceilings_on_the_rate": {"method": "A rough ceiling, as no path was searched: the equilibrium constant, times the rate at which the two products would rejoin if every collision of hard spheres 5 Å across did so, and at most kT/h. A barrier to rejoining, a change of spin or the need to line up makes the real rate lower, perhaps by powers of ten. It's the forward rate alone, in the high-pressure limit, so a small molecule at a reactor's pressure can be far slower, and a surface far faster. The rates aren't checked against measurements, and an error of 10 kJ/mol changes one 8-fold at 300 °C. The methods share their entropies, whose error can be tenfold too, and isn't in the spread.", "200 °C": {"log10_of_the_rate_per_s": {"ωB97M-V": 12.1, "PBE0-D3(BJ)": 10.3, "r²SCAN-D4": 11.7, "ωB97M(2)": 12.0, "CCSD(T)": 12.0}, "spread_across_methods_in_powers_of_ten": 1.9, "in_ωB97M-V": {"set_by": "the products' parting", "ΔH_kJ_per_mol": 66, "log10_of_the_prefactor_of_exp(−ΔH/RT)_per_s": 19.4}}, "300 °C": {"log10_of_the_rate_per_s": {"ωB97M-V": 13.1, "PBE0-D3(BJ)": 11.8, "r²SCAN-D4": 13.0, "ωB97M(2)": 13.1, "CCSD(T)": 13.1}, "spread_across_methods_in_powers_of_ten": 1.2, "at the cap that kT/h sets": ["ωB97M-V", "ωB97M(2)", "CCSD(T)"]}, "400 °C": {"log10_of_the_rate_per_s": {"ωB97M-V": 13.1, "PBE0-D3(BJ)": 12.9, "r²SCAN-D4": 13.1, "ωB97M(2)": 13.1, "CCSD(T)": 13.1}, "spread_across_methods_in_powers_of_ten": 0.2, "at the cap that kT/h sets": ["ωB97M-V", "r²SCAN-D4", "ωB97M(2)", "CCSD(T)"]}}, "species": [{"species": "[BH2(NH2)]2", "name": "aminoborane dimer", "formula": "H8B2N2", "spin": "singlet", "starts_relaxed": {"by the learned potential": 64, "by DFT, until clearly higher": 1}, "in_PBE0-D3(BJ)": {"bonds_to_the_centre": [{"ligand": "H", "count": 4, "distances_Å": {"B–H": 1.205}, "bond_order": 0.97, "relaxed_force_constant_N_per_m": 346, "ligand's_intrinsic_charge_e": -0.01}, {"ligand": "NH2", "count": 2, "binds": "bridging", "distances_Å": {"B–N": [1.597, 1.597]}, "sum_of_those_bonds'_orders": 1.57, "ligand's_intrinsic_charge_e": 0.09}], "angles_degrees": {"H–B–H": [115], "H–B–N": [112], "N–B–N": [93]}, "distance_between_the_centres_Å": 2.209, "bond_order_between_the_centres": 0.04, "centre's_charge_e": {"intrinsic": -0.07, "Bader": 1.98}, "dipole_moment_D": 0.1, "highest_filled_level_eV": -8.01, "orbital_gap_eV": 7.76, "zero_point_energy_kJ_per_mol": 273.3, "entropy_at_298_K_J_per_mol_K": 275, "strongest_harmonic_infrared_bands_[cm⁻¹,km/mol]": [[1046, 218], [1190, 198], [1198, 101], [2491, 327], [2556, 392]], "atoms_Å": "B 0.000 0.000 0.000; H 0.721 -0.903 -0.343; H -0.823 0.331 -0.816; N -0.663 -0.271 1.428; H -0.405 -1.147 1.858; H -1.668 -0.189 1.456; B 0.136 1.004 1.962; H -0.609 1.904 2.257; H 0.940 0.712 2.811; N 0.828 1.254 0.544; H 0.604 2.135 0.108; H 1.830 1.140 0.532"}}, {"species": "BH2(NH2)", "name": "aminoborane", "formula": "H4BN", "spin": "singlet", "starts_relaxed": {"by the learned potential": 24, "by DFT, until clearly higher": 3}, "in_PBE0-D3(BJ)": {"bonds_to_the_centre": [{"ligand": "H", "count": 2, "distances_Å": {"B–H": 1.196}, "bond_order": 0.98, "relaxed_force_constant_N_per_m": 371, "ligand's_intrinsic_charge_e": 0.01}, {"ligand": "NH2", "count": 1, "distances_Å": {"B–N": 1.385}, "bond_order": 1.49, "relaxed_force_constant_N_per_m": 692, "ligand's_intrinsic_charge_e": -0.03}], "angles_degrees": {"H–B–H": [122], "H–B–N": [119]}, "centre's_charge_e": {"intrinsic": 0.01, "Bader": 2.0}, "dipole_moment_D": 1.91, "highest_filled_level_eV": -8.71, "orbital_gap_eV": 8.51, "zero_point_energy_kJ_per_mol": 126.3, "entropy_at_298_K_J_per_mol_K": 228, "strongest_harmonic_infrared_bands_[cm⁻¹,km/mol]": [[624, 175], [1370, 58], [1644, 79], [2576, 96], [2658, 158]], "atoms_Å": "B 0.000 0.000 0.000; H -0.221 0.830 -0.833; H 0.956 -0.716 -0.055; N -0.879 -0.136 1.062; H -1.702 0.431 1.172; H -0.756 -0.810 1.797"}}], "notes_on_the_results": {"remarks": ["The dimer is bridged by 2 NH2."]}, "run_times": ["search over shapes, conformers and spins, with the learned potential OrbMol-v2, 2 runs (6 to 12 atoms): 17 to 52 s each on 4 vCPUs (AMD EPYC).", "PBE0-D3(BJ) relaxations and vibrations, in the DFT code, 2 runs (6 to 12 atoms): 31 to 87 s each on 4 vCPUs (AMD EPYC).", "single points in four functionals, with PBE0's charges and bond orders, in the DFT code, 2 runs (6 to 12 atoms): 22 to 52 s each on 4 vCPUs (AMD EPYC).", "CCSD(T) in a triple-zeta basis, and MP2 in a quadruple-zeta one, in the DFT code (12 atoms): 45 s on 8 vCPUs (AMD EPYC).", "CCSD(T) in a triple-zeta basis, and MP2 in a quadruple-zeta one, in the DFT code (6 atoms): 12 s on 4 vCPUs (AMD EPYC)."]}